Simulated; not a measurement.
{"formula": "K2SrNpBr8", "space_group": "P2/m", "property": "magnetic ground state among collinear orders", "method": {"name": "r²SCAN+rVV10", "program": "dft", "known_error": "On compounds of Ce, Yb and the actinides in our tests, it told rightly whether a magnet has a net moment or is an antiferromagnet in 29 of 41, and gave moments to 30 of 43 that have no magnetic order."}, "notes": ["The moments are spins alone, and a site's is that within a sphere whose radius is about 0.4 of its atom's shortest bond.", "A label such as Br2 counts that element's sites, in the structure's order.", "The values with spin–orbit coupling rest on a further run, with no atom moved and the spins started along c. All the others leave it out. A small change in an actinide's spin doesn't show that the coupling matters little.", "A partly filled 5f shell has several states in r²SCAN, and a calculation can end in one that is up to 0.1 eV per atom above the lowest, with another gap and another ranking of the magnetic orders.", "The moments on neptunium are the spins alone, without the orbital moment, which opposes the spin and is usually as large or larger. The real moments on neptunium, and their order, may be quite different, or they may vanish.", "r²SCAN puts the filled 5f levels of neptunium too high and the empty ones too low, so the real gap may be much wider than r²SCAN's, as it was by 1.5 to 2 eV in our tests of three dioxides."], "caution": "Some of these results are doubtful; see the notes after them.", "values": {"magnetic_order": "ferromagnetic", "kind_of_order_is_decided_in_this_method": false, "net_moment_μB_per_formula_unit": 3.0, "magnetisation_T": 0.077, "site_moments_μB": {"Np": 2.96, "Br2": -0.03}, "with_spin_orbit": {"sizes_of_spin_moments_μB": {"Np": 2.82}, "net_spin_moment_μB_per_formula_unit": 2.88}, "without_it_on_the_same_k_points": {"sizes_of_spin_moments_μB": {"Np": 2.96}, "net_spin_moment_μB_per_formula_unit": 3.0}, "list_of_orders": [{"order": "spins opposed in all of the Np–Np pairs at 6.61 Å, all at 7.60 Å and none at 9.05 Å", "energy_meV_per_magnetic_atom": -0.5}, {"order": "spins opposed in all of the Np–Np pairs at 6.61 Å, all at 7.60 Å and all at 9.05 Å", "energy_meV_per_magnetic_atom": -0.5}, {"order": "spins opposed in none of the Np–Np pairs at 6.61 Å, none at 7.60 Å and all at 9.05 Å", "energy_meV_per_magnetic_atom": -0.3}, {"order": "spins opposed in all of the Np–Np pairs at 6.61 Å, none at 7.60 Å and all at 9.05 Å", "energy_meV_per_magnetic_atom": -0.1}, {"order": "parallel spins", "energy_meV_per_magnetic_atom": 0}]}, "structure": {"cell": {"a": 6.614, "b": 9.052, "c": 7.597, "beta": 90.42}, "sites": [["K", "2i", 0, 0.2491, 0], ["Sr", "1g", 0.5, 0, 0.5], ["Np", "1h", 0.5, 0.5, 0.5], ["Br", "2m", 0.2511, 0, 0.1817], ["Br", "2n", 0.2854, 0.5, 0.1896], ["Br", "4o", 0.2541, 0.2767, 0.6305]], "relaxed_in": "r²SCAN+rVV10", "starting_structure": "a calculated one from the Alexandria database"}, "ground_state": {"method": "r²SCAN+rVV10", "program": "dft", "energy_above_hull_meV_per_atom": 89}, "notes_on_the_results": {"notes": ["By their coarse meshes of k-points, the list's energies can be several meV off.", "The lowest orders that were compared lie within 1 meV per magnetic atom of each other, so in this method the crystal would order only below about 10 K, if at all, unless other pairs of spins couple more strongly.", "The magnetic order is undecided, since the lowest states are too close to rank with confidence. One of them has opposed spins and no net moment, and the values are for another.", "No state is clearly lower than this one, of those found from 13 collinear starts. The list's distances and energies, per Np, are from rougher runs with fewer k-points, on the structure relaxed from parallel spins. With the two compared states relaxed and with the full k-points, the lowest of them lies 0.1 meV per Np below this state, which is too little to count. The list leaves out further states, from −0.1 up."]}}